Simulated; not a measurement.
{"formula": "CsPbBr3", "space_group": "Pnma", "property": "effective masses", "method": {"name": "r²SCAN+rVV10 without spin–orbit coupling or phonons, as the bare bands' conductivity masses, averaged over each edge's carriers at 300 K", "program": "The DFT code and BoltzTraP2 26.3.1", "known_error": "Without spin–orbit coupling, masses in compounds of Tl, Pb, Bi, Po or At can be far off, and in our tests on two lead chalcogenides were about four times the measured ones or more."}, "notes": ["A carrier's mass is the harmonic mean over directions.", "The distance to the next band is the least at one k-point, among the states within 0.1 eV of the edge.", "Spin–orbit coupling on its heavy atoms can change the masses markedly.", "Coordinates of k are in the reciprocal axes of the conventional cell.", "The remaining notes are on the crystal's structure and ground state.", "Without spin–orbit coupling, the gap in r²SCAN+rVV10 of a halide of Tl or Pb is typically about 10% too narrow.", "With spin–orbit coupling a gap in r²SCAN+rVV10 is usually too narrow, so it needn't be nearer the real one than the gap without."], "caution": "Some of these results are doubtful; see the notes after them.", "values": {"electron_mass_mₑ": 0.71, "electron_masses_by_direction_mₑ": {"along b": 0.3, "along a": 1.4, "along c": 9.9}, "electron_density_of_states_mass_mₑ": 1.9, "effective_density_of_conduction_states_at_300_K_per_cm3": 6.7e+19, "conduction_bottom_at": "near k = (0.42, 0, 0)", "distance_to_the_next_conduction_band_eV": 0.0, "hole_mass_mₑ": 2.1, "hole_masses_by_direction_mₑ": {"along b": 1.7, "along c": 2.2, "along a": 2.4}, "hole_density_of_states_mass_mₑ": 3.3, "effective_density_of_valence_states_at_300_K_per_cm3": 1.5e+20, "valence_top_at": "near k = (0, 0.36, 0)", "distance_to_the_next_valence_band_eV": 0.0}, "measured": ["Measured: hole mass 0.24 m_e (single crystal, angle-resolved photoelectron spectroscopy).", "Measured: hole mass 0.26 m_e (angle-resolved photoelectron spectroscopy)."], "structure": {"cell": {"a": 9.678, "b": 4.562, "c": 16.691}, "sites": [["Cs", "4c", 0.088, 0.25, 0.171], ["Pb", "4c", 0.3379, 0.25, 0.9375], ["Br", "4c", 0.1969, 0.25, 0.7873], ["Br", "4c", 0.3373, 0.25, 0.5011], ["Br", "4c", 0.4684, 0.25, 0.1151]], "relaxed_in": "r²SCAN+rVV10", "starting_structure": "a calculated one from the Materials Project"}, "ground_state": {"method": "r²SCAN+rVV10", "program": "dft", "energy_above_hull_meV_per_atom": 0, "magnetic_order": "none"}, "notes_on_the_results": {"notes": ["A check of the slopes at some points suggests that the interpolation makes the holes about 9% too heavy.", "The remaining notes are on the crystal's structure and ground state.", "Another structure of this formula, a measured one (COD 4510745) in space group Pnma too but with its atoms arranged differently, lies 14 meV per atom above the crystal."]}, "run_times": {"this_property": ["r²SCAN+rVV10 single point with band energies, 6 runs (20 atoms, 16 k-points): from 10 s (bands at 24 k-points) to 66 s (bands at 320 k-points) on 16 vCPUs (AMD EPYC), summing to 3.7 min.", "r²SCAN+rVV10 single point with band energies (20 atoms, 16 k-points, bands at 2 k-points): 17 s on 4 vCPUs (AMD EPYC).", "BoltzTraP2, band interpolation and Boltzmann transport (20 atoms, 8 bands, 471 irreducible k-points): 10 s on 4 vCPUs (AMD EPYC).", "Together these used 61 vCPU-minutes."]}}